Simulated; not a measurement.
{"material": "amorphous Mg₀.₇Al₀.₃O₁.₁₅ on Ge", "family": "amorphous insulators on silicon, germanium and other cubic channels", "design": {"channel": "Ge", "host": "Mg", "guest": "Al", "share": 0.3, "nitrogen": 0}, "what": "one periodic stack of amorphous Mg₀.₇Al₀.₃O₁.₁₅ and Ge(001), with two interfaces", "formula": "Al22Mg51Ge88O100", "method": "A stack is periodic, with two abrupt interfaces on Ge(001), and has no native oxide, interlayer, hydrogen or fixed charge. The insulator has just enough extra anions to take the electrons of the faces' cut bonds. The insulator was melted and quenched between the faces by the learned potential PET-MAD, with every mass set to 25 u, under restraints that keep the channel whole, its back bonds free of anions, the anions apart and the film unpolarised. Then r²SCAN relaxed it for up to about eight steps at one k-point, with the channel's inner planes held, and lined up the two sides by the potentials at their atoms. The insulator's edges are medians over 6 cells of the glass alone, which PET-MAD quenched and r²SCAN relaxed. They are from PBE0 with 1/ε∞ of exact exchange, in one snapshot of PET-MAD's zero-point and 300 K vibrations. The channel's edges are HSE06's at r²SCAN's lattice, with the valence edge raised as spin–orbit coupling raises r²SCAN's. The code is our DFT code, but for the channel's lattice and spin–orbit shift and the glass's ε∞, which are VASP's.", "check_against_measurements": {"summary": "This method failed its check, against internal photoemission from one group on 12 channels and photoemission from seven groups on silicon. Between channels, a change in the insulator's conduction edge over the channel's valence edge was 0.68 eV off (root mean square), where 0.5 was allowed and predicting no change gives 0.70. A change of insulator was 0.69 eV off for electrons, against 0.64, and 0.87 for holes, against 0.92. Without silica, both were about twice as far off as predicting no change. Against internal photoemission, the conduction edges of insulators other than silica lay 0.5 eV too low on silicon, on average, and 0.5 eV too high on germanium. Barriers for holes were 0.7 eV too high on average, and Al₂O₃'s and HfO₂'s on silicon 0.9 to 2.3 eV too high. Nine of the alloy channels weren't compared, SiGe among them. The channel's gap, which the barrier for electrons subtracts, is unchecked, as are the density, the permittivity and the bonds.", "properties": {}}, "caveats": ["The potential feels no long-range field, and it sets where the ions near the interface end up, and so the interface's dipole. Melting eight pairs again in r²SCAN moved their mean barriers by up to 0.7 eV, and the standard errors leave that out.", "A stack has a gap if r²SCAN gives it over 0.3 eV at its one k-point. The others are averaged in, and the mean is unsound if they are the majority.", "By our own rule, a cell is partly crystallised if its cations' strongest Bragg peak is over half a perfect crystal's. Glassy ones have 0.15 to 0.4 of it, and some lie between.", "The hybrid's gaps of these glasses can miss those of real films by about 2 eV either way. Silica's is 9.9 eV against a measured 8.9 (Afanas'ev and Stesmans, 2000)."], "this_stack": {"electron_barrier_ev": 1.888, "hole_barrier_ev": 3.642, "r2scan_gap_at_one_k_point_ev": 0.972}, "mean_of_all_stacks": {"electron_barrier_ev": 2.247, "hole_barrier_ev": 3.283, "percent_with_a_gap": 90.0}, "partly_crystallised": false, "strongest_bragg_peak_of_the_cations": 0.21, "mean_atom_of_the_channel_faces": {"bonds_to_insulator_anions": 2.125, "bonds_to_insulator_cations": 0.375, "bonds_along_the_face": 0.0, "share_with_under_four_bonds": 0.0}, "largest_force_left_ev_angstrom": 0.074, "quench_ps": 14.1, "structure_from_learned_potential": {"lattice_angstrom": [[11.361, 0.0, 0.0], [0.0, 11.361, 0.0], [0.0, 0.0, 31.67]], "sites_fractional": [["Ge", 0.0079, 0.9877, 0.4479], ["Ge", 0.2783, 0.2684, 0.4519], ["Ge", 0.0165, 0.513, 0.4388], ["Ge", 0.2211, 0.7375, 0.4442], ["Ge", 0.5418, 0.0126, 0.4522], ["Ge", 0.737, 0.2342, 0.4426], ["Ge", 0.4815, 0.4858, 0.4517], ["Ge", 0.7808, 0.7807, 0.4527], ["Ge", 0.1376, 0.3692, 0.4024], ["Ge", 0.3871, 0.1218, 0.4091], ["Ge", 0.1283, 0.8769, 0.3978], ["Ge", 0.3775, 0.628, 0.4062], ["Ge", 0.6176, 0.3762, 0.4039], ["Ge", 0.8842, 0.1224, 0.4038], ["Ge", 0.64, 0.8791, 0.4038], ["Ge", 0.8671, 0.6293, 0.4038], ["Ge", 0.0044, 0.2507, 0.3593], ["Ge", 0.2593, 0.0063, 0.3599], ["Ge", 0.9955, 0.7499, 0.3577], ["Ge", 0.2557, 0.5036, 0.359], ["Ge", 0.4984, 0.2483, 0.3595], ["Ge", 0.7575, 0.0035, 0.3579], ["Ge", 0.5042, 0.7528, 0.3614], ["Ge", 0.7465, 0.4992, 0.3599], ["Ge", 0.125, 0.125, 0.3139], ["Ge", 0.375, 0.375, 0.3139], ["Ge", 0.125, 0.625, 0.3139], ["Ge", 0.375, 0.875, 0.3139], ["Ge", 0.625, 0.125, 0.3139], ["Ge", 0.875, 0.375, 0.3139], ["Ge", 0.625, 0.625, 0.3139], ["Ge", 0.875, 0.875, 0.3139], ["Ge", 0.0, 0.0, 0.269], ["Ge", 0.25, 0.25, 0.269], ["Ge", 0.0, 0.5, 0.269], ["Ge", 0.25, 0.75, 0.269], ["Ge", 0.5, 0.0, 0.269], ["Ge", 0.75, 0.25, 0.269], ["Ge", 0.5, 0.5, 0.269], ["Ge", 0.75, 0.75, 0.269], ["Ge", 0.125, 0.375, 0.2242], ["Ge", 0.375, 0.125, 0.2242], ["Ge", 0.125, 0.875, 0.2242], ["Ge", 0.375, 0.625, 0.2242], ["Ge", 0.625, 0.375, 0.2242], ["Ge", 0.875, 0.125, 0.2242], ["Ge", 0.625, 0.875, 0.2242], ["Ge", 0.875, 0.625, 0.2242], ["Ge", 0.0, 0.25, 0.1794], ["Ge", 0.25, 0.0, 0.1794], ["Ge", 0.0, 0.75, 0.1794], ["Ge", 0.25, 0.5, 0.1794], ["Ge", 0.5, 0.25, 0.1794], ["Ge", 0.75, 0.0, 0.1794], ["Ge", 0.5, 0.75, 0.1794], ["Ge", 0.75, 0.5, 0.1794], ["Ge", 0.125, 0.125, 0.1345], ["Ge", 0.375, 0.375, 0.1345], ["Ge", 0.125, 0.625, 0.1345], ["Ge", 0.375, 0.875, 0.1345], ["Ge", 0.625, 0.125, 0.1345], ["Ge", 0.875, 0.375, 0.1345], ["Ge", 0.625, 0.625, 0.1345], ["Ge", 0.875, 0.875, 0.1345], ["Ge", 0.9978, 0.0045, 0.0884], ["Ge", 0.2567, 0.245, 0.0889], ["Ge", 0.0099, 0.4969, 0.0868], ["Ge", 0.2534, 0.7477, 0.0871], ["Ge", 0.5076, 0.9954, 0.0878], ["Ge", 0.749, 0.2516, 0.0896], ["Ge", 0.4988, 0.5047, 0.088], ["Ge", 0.7557, 0.7425, 0.0899], ["Ge", 0.1353, 0.362, 0.0414], ["Ge", 0.395, 0.1366, 0.0432], ["Ge", 0.1384, 0.8915, 0.0438], ["Ge", 0.3588, 0.6058, 0.0396], ["Ge", 0.6476, 0.3962, 0.0459], ["Ge", 0.8611, 0.1217, 0.0438], ["Ge", 0.6217, 0.8504, 0.0439], ["Ge", 0.8869, 0.6297, 0.0433], ["Ge", 0.0042, 0.2305, 0.0008], ["Ge", 0.2924, 0.9937, 0.9973], ["Ge", 0.9857, 0.7972, 0.0018], ["Ge", 0.2767, 0.4402, 0.9855], ["Ge", 0.5125, 0.2907, 0.0004], ["Ge", 0.743, 0.9749, 0.9994], ["Ge", 0.4839, 0.7392, 0.9939], ["Ge", 0.766, 0.5159, 0.9908], ["O", 0.5426, 0.2308, 0.9481], ["Mg", 0.601, 0.5561, 0.9244], ["O", 0.7928, 0.2934, 0.4886], ["Mg", 0.4998, 0.1211, 0.74], ["Mg", 0.1555, 0.4297, 0.7287], ["O", 0.8813, 0.9062, 0.9782], ["Mg", 0.6874, 0.7392, 0.8454], ["Mg", 0.3456, 0.6122, 0.905], ["O", 0.9011, 0.4467, 0.5877], ["O", 0.9293, 0.3191, 0.9652], ["Mg", 0.9582, 0.0296, 0.9353], ["O", 0.5386, 0.5546, 0.4961], ["O", 0.4019, 0.8801, 0.9808], ["O", 0.7674, 0.9295, 0.6619], ["O", 0.5206, 0.9256, 0.4974], ["Mg", 0.8326, 0.1745, 0.8539], ["O", 0.2271, 0.6149, 0.5537], ["O", 0.2762, 0.7738, 0.8906], ["O", 0.0005, 0.2656, 0.634], ["Al", 0.6242, 0.3416, 0.6782], ["O", 0.8397, 0.3401, 0.8776], ["O", 0.9747, 0.196, 0.8126], ["Al", 0.8942, 0.4131, 0.9238], ["O", 0.9329, 0.4873, 0.813], ["O", 0.4679, 0.5237, 0.5862], ["Al", 0.1107, 0.1515, 0.633], ["Al", 0.4777, 0.663, 0.6096], ["Mg", 0.707, 0.9864, 0.8944], ["Al", 0.5082, 0.1326, 0.8517], ["Mg", 0.1549, 0.7453, 0.7452], ["O", 0.5302, 0.6823, 0.8278], ["O", 0.4613, 0.7581, 0.566], ["Mg", 0.4291, 0.3377, 0.9115], ["O", 0.2423, 0.4536, 0.6334], ["Al", 0.8575, 0.3097, 0.6114], ["Mg", 0.4636, 0.4258, 0.7386], ["O", 0.4078, 0.926, 0.6488], ["O", 0.1387, 0.3888, 0.5557], ["Al", 0.8221, 0.7838, 0.668], ["O", 0.1328, 0.1376, 0.576], ["Mg", 0.9379, 0.2968, 0.6935], ["O", 0.6499, 0.1649, 0.8692], ["O", 0.6432, 0.1268, 0.4711], ["Mg", 0.4129, 0.6964, 0.7823], ["O", 0.7197, 0.6018, 0.8814], ["O", 0.2255, 0.2054, 0.4986], ["Al", 0.9061, 0.8382, 0.8511], ["O", 0.1943, 0.6055, 0.7068], ["O", 0.2651, 0.8649, 0.7175], ["Mg", 0.3868, 0.8296, 0.5176], ["O", 0.1556, 0.8446, 0.5882], ["O", 0.4842, 0.9907, 0.8838], ["O", 0.7578, 0.1399, 0.789], ["O", 0.9882, 0.6549, 0.7513], ["O", 0.2555, 0.4983, 0.8672], ["O", 0.6441, 0.4393, 0.8103], ["Mg", 0.4001, 0.8618, 0.9166], ["O", 0.81, 0.8344, 0.8943], ["Mg", 0.896, 0.3701, 0.5288], ["Mg", 0.3469, 0.3256, 0.6491], ["Mg", 0.3973, 0.7869, 0.6887], ["O", 0.6165, 0.3661, 0.5537], ["O", 0.4104, 0.5042, 0.7931], ["Mg", 0.1037, 0.5422, 0.5201], ["O", 0.8932, 0.558, 0.9508], ["O", 0.0999, 0.9134, 0.7681], ["O", 0.7627, 0.7899, 0.5077], ["Al", 0.5291, 0.5241, 0.8329], ["Mg", 0.8482, 0.7572, 0.7545], ["O", 0.2413, 0.8249, 0.4888], ["O", 0.4918, 0.6956, 0.7287], ["O", 0.5658, 0.1531, 0.5663], ["Mg", 0.3053, 0.4745, 0.5741], ["O", 0.571, 0.7202, 0.6493], ["O", 0.09, 0.2481, 0.7237], ["O", 0.9971, 0.4618, 0.6964], ["Mg", 0.6901, 0.2188, 0.5327], ["O", 0.0494, 0.7757, 0.8537], ["O", 0.5009, 0.0821, 0.7995], ["O", 0.9331, 0.9527, 0.5748], ["Al", 0.7597, 0.9847, 0.7997], ["O", 0.2582, 0.3265, 0.9405], ["Mg", 0.1241, 0.8418, 0.9065], ["Al", 0.6061, 0.6426, 0.6967], ["O", 0.3118, 0.0491, 0.9445], ["O", 0.1285, 0.6147, 0.4606], ["Mg", 0.7838, 0.4779, 0.8447], ["Al", 0.2363, 0.2157, 0.7148], ["O", 0.3174, 0.3502, 0.7136], ["O", 0.2273, 0.5496, 0.9488], ["O", 0.0464, 0.7576, 0.9516], ["O", 0.9691, 0.8107, 0.6861], ["O", 0.1444, 0.2665, 0.8722], ["O", 0.0394, 0.011, 0.5025], ["Mg", 0.8508, 0.6168, 0.5795], ["Mg", 0.6311, 0.777, 0.5485], ["O", 0.4004, 0.2365, 0.8629], ["O", 0.8905, 0.1006, 0.7173], ["O", 0.2164, 0.6518, 0.7967], ["Mg", 0.2194, 0.7906, 0.8332], ["Al", 0.7546, 0.016, 0.7091], ["O", 0.7828, 0.9158, 0.7506], ["O", 0.4361, 0.4177, 0.9761], ["Mg", 0.2581, 0.232, 0.827], ["Al", 0.2304, 0.5949, 0.6539], ["O", 0.093, 0.0143, 0.6587], ["Mg", 0.9324, 0.8359, 0.5256], ["Mg", 0.913, 0.4851, 0.752], ["Mg", 0.5799, 0.9366, 0.6484], ["O", 0.8525, 0.7562, 0.6155], ["O", 0.7675, 0.3125, 0.6561], ["O", 0.9212, 0.8573, 0.4591], ["Al", 0.1767, 0.399, 0.8998], ["O", 0.8498, 0.2225, 0.5648], ["Al", 0.511, 0.2848, 0.5846], ["Mg", 0.0188, 0.6312, 0.6897], ["Mg", 0.0011, 0.6431, 0.8139], ["O", 0.5163, 0.3051, 0.64], ["O", 0.3399, 0.6919, 0.6373], ["O", 0.3737, 0.383, 0.4713], ["O", 0.3536, 0.299, 0.5759], ["O", 0.6812, 0.639, 0.9723], ["Al", 0.8963, 0.1888, 0.7655], ["O", 0.3178, 0.0902, 0.7308], ["O", 0.0739, 0.1229, 0.9691], ["O", 0.3429, 0.9648, 0.5543], ["Mg", 0.1817, 0.972, 0.5399], ["Mg", 0.0172, 0.9672, 0.7151], ["Al", 0.1209, 0.6975, 0.5789], ["Mg", 0.021, 0.8817, 0.6262], ["O", 0.6853, 0.6176, 0.5641], ["Al", 0.2188, 0.2553, 0.5511], ["O", 0.893, 0.9806, 0.8296], ["O", 0.9766, 0.465, 0.4891], ["Mg", 0.9696, 0.1034, 0.5515], ["O", 0.1796, 0.3904, 0.7925], ["O", 0.4783, 0.7033, 0.9377], ["O", 0.085, 0.0033, 0.8931], ["Mg", 0.684, 0.301, 0.7761], ["Mg", 0.3317, 0.8511, 0.6008], ["O", 0.7245, 0.4156, 0.9459], ["Mg", 0.5075, 0.0044, 0.5565], ["O", 0.7567, 0.6886, 0.7052], ["Mg", 0.7985, 0.6929, 0.9274], ["Mg", 0.0612, 0.5911, 0.9409], ["Mg", 0.1804, 0.1445, 0.9188], ["O", 0.0897, 0.6277, 0.6288], ["Mg", 0.2777, 0.0017, 0.6771], ["Al", 0.2553, 0.9691, 0.7681], ["O", 0.8288, 0.1074, 0.9115], ["Mg", 0.4907, 0.92, 0.8237], ["O", 0.5888, 0.4887, 0.6953], ["O", 0.5711, 0.2832, 0.7292], ["O", 0.6298, 0.9174, 0.5863], ["O", 0.6612, 0.9101, 0.8319], ["Mg", 0.7146, 0.2437, 0.9215], ["Mg", 0.0231, 0.3519, 0.8352], ["Al", 0.5835, 0.5142, 0.5482], ["O", 0.6483, 0.9953, 0.9553], ["O", 0.222, 0.0752, 0.8084], ["O", 0.8429, 0.7359, 0.815], ["O", 0.9951, 0.6798, 0.5463], ["O", 0.2464, 0.1847, 0.6577], ["Al", 0.2614, 0.5076, 0.8124], ["O", 0.4843, 0.4902, 0.886], ["O", 0.3459, 0.8602, 0.7977], ["Mg", 0.0628, 0.0465, 0.8299], ["O", 0.8426, 0.3262, 0.7475], ["Mg", 0.0693, 0.4357, 0.615], ["Mg", 0.4934, 0.0662, 0.9416], ["O", 0.6058, 0.0422, 0.7009], ["O", 0.0353, 0.4607, 0.9007], ["Mg", 0.7878, 0.9197, 0.6004]]}, "structure_after_r2scan": {"lattice_angstrom": [[11.361, 0.0, 0.0], [0.0, 11.361, 0.0], [0.0, 0.0, 31.67]], "sites_fractional": [["Ge", 0.9938, 0.9837, 0.448], ["Ge", 0.2706, 0.2668, 0.4523], ["Ge", 0.0083, 0.5078, 0.4386], ["Ge", 0.208, 0.7341, 0.4455], ["Ge", 0.5318, 0.0108, 0.4512], ["Ge", 0.7266, 0.2318, 0.4434], ["Ge", 0.4728, 0.4826, 0.4521], ["Ge", 0.7701, 0.7771, 0.4519], ["Ge", 0.1322, 0.3681, 0.4024], ["Ge", 0.3791, 0.1214, 0.4092], ["Ge", 0.12, 0.876, 0.399], ["Ge", 0.3707, 0.6283, 0.4079], ["Ge", 0.6113, 0.3748, 0.4043], ["Ge", 0.8759, 0.1228, 0.4047], ["Ge", 0.6328, 0.8787, 0.4036], ["Ge", 0.8617, 0.6265, 0.4043], ["Ge", 0.0007, 0.2477, 0.359], ["Ge", 0.2544, 0.0025, 0.3596], ["Ge", 0.9916, 0.7474, 0.3578], ["Ge", 0.2531, 0.5021, 0.3591], ["Ge", 0.4948, 0.2455, 0.3591], ["Ge", 0.7541, 0.0009, 0.3576], ["Ge", 0.4999, 0.7494, 0.3609], ["Ge", 0.7432, 0.4964, 0.3594], ["Ge", 0.125, 0.125, 0.3139], ["Ge", 0.375, 0.375, 0.3139], ["Ge", 0.125, 0.625, 0.3139], ["Ge", 0.375, 0.875, 0.3139], ["Ge", 0.625, 0.125, 0.3139], ["Ge", 0.875, 0.375, 0.3139], ["Ge", 0.625, 0.625, 0.3139], ["Ge", 0.875, 0.875, 0.3139], ["Ge", 0.0, 0.0, 0.269], ["Ge", 0.25, 0.25, 0.269], ["Ge", 0.0, 0.5, 0.269], ["Ge", 0.25, 0.75, 0.269], ["Ge", 0.5, 0.0, 0.269], ["Ge", 0.75, 0.25, 0.269], ["Ge", 0.5, 0.5, 0.269], ["Ge", 0.75, 0.75, 0.269], ["Ge", 0.125, 0.375, 0.2242], ["Ge", 0.375, 0.125, 0.2242], ["Ge", 0.125, 0.875, 0.2242], ["Ge", 0.375, 0.625, 0.2242], ["Ge", 0.625, 0.375, 0.2242], ["Ge", 0.875, 0.125, 0.2242], ["Ge", 0.625, 0.875, 0.2242], ["Ge", 0.875, 0.625, 0.2242], ["Ge", 0.0, 0.25, 0.1794], ["Ge", 0.25, 0.0, 0.1794], ["Ge", 0.0, 0.75, 0.1794], ["Ge", 0.25, 0.5, 0.1794], ["Ge", 0.5, 0.25, 0.1794], ["Ge", 0.75, 0.0, 0.1794], ["Ge", 0.5, 0.75, 0.1794], ["Ge", 0.75, 0.5, 0.1794], ["Ge", 0.125, 0.125, 0.1345], ["Ge", 0.375, 0.375, 0.1345], ["Ge", 0.125, 0.625, 0.1345], ["Ge", 0.375, 0.875, 0.1345], ["Ge", 0.625, 0.125, 0.1345], ["Ge", 0.875, 0.375, 0.1345], ["Ge", 0.625, 0.625, 0.1345], ["Ge", 0.875, 0.875, 0.1345], ["Ge", 0.996, 0.0048, 0.0892], ["Ge", 0.2516, 0.2483, 0.0895], ["Ge", 0.0062, 0.4997, 0.0871], ["Ge", 0.2516, 0.7486, 0.0874], ["Ge", 0.5047, 0.9966, 0.0888], ["Ge", 0.7471, 0.2529, 0.0905], ["Ge", 0.4959, 0.5061, 0.0889], ["Ge", 0.7508, 0.7458, 0.0905], ["Ge", 0.1251, 0.3612, 0.0415], ["Ge", 0.3882, 0.1352, 0.0448], ["Ge", 0.1313, 0.889, 0.044], ["Ge", 0.3545, 0.6045, 0.0405], ["Ge", 0.6402, 0.3939, 0.0469], ["Ge", 0.856, 0.1198, 0.0452], ["Ge", 0.6133, 0.8502, 0.0446], ["Ge", 0.8767, 0.6285, 0.0439], ["Ge", 0.9897, 0.2314, 0.0014], ["Ge", 0.2862, 0.9919, 0.9999], ["Ge", 0.9751, 0.7954, 0.0036], ["Ge", 0.263, 0.4424, 0.9867], ["Ge", 0.5014, 0.2898, 0.0028], ["Ge", 0.7342, 0.9758, 0.0018], ["Ge", 0.4775, 0.736, 0.9951], ["Ge", 0.7485, 0.5186, 0.9926], ["O", 0.5291, 0.2293, 0.951], ["Mg", 0.5835, 0.5557, 0.9258], ["O", 0.7776, 0.2903, 0.4904], ["Mg", 0.4808, 0.1163, 0.7408], ["Mg", 0.1368, 0.4233, 0.7274], ["O", 0.8723, 0.9063, 0.9815], ["Mg", 0.6649, 0.7319, 0.8445], ["Mg", 0.3271, 0.6105, 0.9056], ["O", 0.8841, 0.438, 0.5885], ["O", 0.8967, 0.3227, 0.9722], ["Mg", 0.945, 0.0257, 0.9359], ["O", 0.529, 0.5482, 0.4975], ["O", 0.3927, 0.878, 0.9829], ["O", 0.7479, 0.9231, 0.6626], ["O", 0.5048, 0.9231, 0.4961], ["Mg", 0.8163, 0.1739, 0.8564], ["O", 0.2094, 0.6061, 0.5549], ["O", 0.2602, 0.7722, 0.8912], ["O", 0.9827, 0.2586, 0.6351], ["Al", 0.6063, 0.3345, 0.6787], ["O", 0.8162, 0.3383, 0.8829], ["O", 0.9543, 0.1889, 0.8129], ["Al", 0.8768, 0.4116, 0.9275], ["O", 0.916, 0.4793, 0.8156], ["O", 0.4498, 0.5166, 0.5871], ["Al", 0.0923, 0.1443, 0.633], ["Al", 0.459, 0.6568, 0.6095], ["Mg", 0.696, 0.9851, 0.8969], ["Al", 0.4943, 0.1279, 0.8541], ["Mg", 0.1357, 0.7391, 0.7453], ["O", 0.5086, 0.6728, 0.8284], ["O", 0.4441, 0.7507, 0.5655], ["Mg", 0.4139, 0.3352, 0.9142], ["O", 0.2222, 0.4453, 0.6344], ["Al", 0.8398, 0.3011, 0.6121], ["Mg", 0.4431, 0.4209, 0.7377], ["O", 0.3876, 0.9179, 0.6487], ["O", 0.1213, 0.38, 0.556], ["Al", 0.8027, 0.7775, 0.6684], ["O", 0.1157, 0.1315, 0.5765], ["Mg", 0.9187, 0.2909, 0.6946], ["O", 0.6341, 0.1568, 0.8733], ["O", 0.6317, 0.1238, 0.4714], ["Mg", 0.3933, 0.692, 0.7823], ["O", 0.7033, 0.6027, 0.8835], ["O", 0.2173, 0.2024, 0.4986], ["Al", 0.8875, 0.8333, 0.8521], ["O", 0.1742, 0.6, 0.7067], ["O", 0.2459, 0.8592, 0.7183], ["Mg", 0.3731, 0.8251, 0.5167], ["O", 0.1367, 0.8368, 0.5879], ["O", 0.4659, 0.9872, 0.8858], ["O", 0.7349, 0.1353, 0.7916], ["O", 0.9698, 0.6489, 0.753], ["O", 0.2325, 0.4986, 0.8675], ["O", 0.6269, 0.4327, 0.8135], ["Mg", 0.3837, 0.8583, 0.9183], ["O", 0.8014, 0.8367, 0.8977], ["Mg", 0.8863, 0.3625, 0.5293], ["Mg", 0.3284, 0.3166, 0.6486], ["Mg", 0.3763, 0.7787, 0.6884], ["O", 0.6004, 0.3592, 0.5558], ["O", 0.3919, 0.4908, 0.7943], ["Mg", 0.0898, 0.5344, 0.52], ["O", 0.8742, 0.5591, 0.953], ["O", 0.0803, 0.9106, 0.769], ["O", 0.7446, 0.7762, 0.5068], ["Al", 0.5077, 0.5155, 0.8338], ["Mg", 0.83, 0.7533, 0.755], ["O", 0.2214, 0.8189, 0.4915], ["O", 0.4699, 0.6854, 0.7286], ["O", 0.5501, 0.1459, 0.5667], ["Mg", 0.2879, 0.4663, 0.5747], ["O", 0.5505, 0.7153, 0.6498], ["O", 0.0724, 0.2417, 0.7238], ["O", 0.9763, 0.4557, 0.6984], ["Mg", 0.6744, 0.2137, 0.5334], ["O", 0.0316, 0.7699, 0.8542], ["O", 0.4824, 0.0815, 0.8015], ["O", 0.9137, 0.9436, 0.5735], ["Al", 0.7374, 0.9797, 0.8015], ["O", 0.2448, 0.3324, 0.9411], ["Mg", 0.1064, 0.8363, 0.9067], ["Al", 0.5864, 0.636, 0.6965], ["O", 0.2973, 0.0477, 0.9472], ["O", 0.1179, 0.6099, 0.4617], ["Mg", 0.7664, 0.4732, 0.8477], ["Al", 0.2181, 0.2091, 0.7145], ["O", 0.2992, 0.343, 0.7137], ["O", 0.2167, 0.5591, 0.953], ["O", 0.033, 0.7548, 0.9535], ["O", 0.9484, 0.8045, 0.6881], ["O", 0.1314, 0.2624, 0.8711], ["O", 0.03, 0.0162, 0.5012], ["Mg", 0.8334, 0.6076, 0.5814], ["Mg", 0.615, 0.7672, 0.5488], ["O", 0.3858, 0.23, 0.8668], ["O", 0.8676, 0.0922, 0.7191], ["O", 0.2067, 0.6495, 0.7965], ["Mg", 0.2035, 0.7869, 0.8335], ["Al", 0.7319, 0.0074, 0.71], ["O", 0.7562, 0.9093, 0.7525], ["O", 0.4223, 0.4151, 0.9797], ["Mg", 0.2504, 0.219, 0.8285], ["Al", 0.2103, 0.5878, 0.6538], ["O", 0.0716, 0.0072, 0.6585], ["Mg", 0.9109, 0.8213, 0.5266], ["Mg", 0.895, 0.4791, 0.7537], ["Mg", 0.559, 0.9286, 0.6483], ["O", 0.8362, 0.7512, 0.6161], ["O", 0.7504, 0.3042, 0.6573], ["O", 0.9084, 0.8549, 0.4623], ["Al", 0.1597, 0.393, 0.8993], ["O", 0.8346, 0.2135, 0.5657], ["Al", 0.4944, 0.2764, 0.5854], ["Mg", 0.9983, 0.624, 0.6902], ["Mg", 0.9793, 0.6376, 0.8151], ["O", 0.4984, 0.2956, 0.6409], ["O", 0.3205, 0.684, 0.6372], ["O", 0.3647, 0.3811, 0.4723], ["O", 0.3363, 0.291, 0.5774], ["O", 0.6618, 0.6435, 0.975], ["Al", 0.871, 0.1806, 0.7667], ["O", 0.2984, 0.0839, 0.7317], ["O", 0.0571, 0.1293, 0.9673], ["O", 0.3271, 0.9582, 0.554], ["Mg", 0.1676, 0.9604, 0.537], ["Mg", 0.9984, 0.9628, 0.7152], ["Al", 0.1025, 0.6892, 0.5791], ["Mg", 0.002, 0.8739, 0.6256], ["O", 0.6675, 0.6106, 0.5672], ["Al", 0.2027, 0.247, 0.5513], ["O", 0.8725, 0.9749, 0.8305], ["O", 0.9677, 0.4538, 0.4882], ["Mg", 0.9545, 0.0947, 0.5511], ["O", 0.1579, 0.3905, 0.7916], ["O", 0.4627, 0.7015, 0.939], ["O", 0.0699, 0.9982, 0.8934], ["Mg", 0.6633, 0.2974, 0.7771], ["Mg", 0.3129, 0.8448, 0.6], ["O", 0.7, 0.4202, 0.9492], ["Mg", 0.4918, 0.9983, 0.5556], ["O", 0.7365, 0.6832, 0.7058], ["Mg", 0.7812, 0.694, 0.929], ["Mg", 0.0471, 0.587, 0.945], ["Mg", 0.1659, 0.1368, 0.9177], ["O", 0.0696, 0.6204, 0.6292], ["Mg", 0.2594, 0.9948, 0.6772], ["Al", 0.2371, 0.9635, 0.768], ["O", 0.8163, 0.1071, 0.9142], ["Mg", 0.4706, 0.9189, 0.8248], ["O", 0.5708, 0.482, 0.6954], ["O", 0.5527, 0.2782, 0.7302], ["O", 0.6117, 0.909, 0.5863], ["O", 0.6412, 0.9042, 0.8347], ["Mg", 0.7006, 0.2438, 0.9242], ["Mg", 0.0181, 0.3422, 0.8285], ["Al", 0.5678, 0.5067, 0.5498], ["O", 0.637, 0.9951, 0.9583], ["O", 0.2054, 0.0667, 0.8099], ["O", 0.8229, 0.731, 0.8164], ["O", 0.9765, 0.6685, 0.547], ["O", 0.2281, 0.1753, 0.658], ["Al", 0.2428, 0.5038, 0.8123], ["O", 0.4651, 0.4873, 0.8878], ["O", 0.3298, 0.8573, 0.798], ["Mg", 0.0435, 0.0373, 0.828], ["O", 0.8234, 0.3203, 0.7495], ["Mg", 0.0517, 0.4266, 0.6144], ["Mg", 0.4809, 0.0647, 0.9428], ["O", 0.5835, 0.034, 0.7017], ["O", 0.0216, 0.4515, 0.9087], ["Mg", 0.7691, 0.9152, 0.6008]]}, "definitions": "The barrier for holes is the channel's valence edge less the insulator's, and that for electrons is the insulator's conduction edge less the channel's. By our own rule, the glass's valence edge passes over one filled level for every 20 anions, which in oxides usually puts it 0.2 to 0.7 eV under the highest, and with nitrogen can put it further. Its conduction edge passes over up to as many empty levels that are spread over fewer than ten atoms.", "run_times": ["r²SCAN and HSE06 on the channel's crystal in our DFT code (8 atoms): 44 s on 16 vCPUs (Intel Xeon).", "melt, quench and vibrations of the glass with PET-MAD, 6 runs (129 atoms): 3,215 to 3,412 s each on 4 vCPUs (AMD EPYC).", "r²SCAN relaxation of the glass in our DFT code, 6 runs (129 atoms): 93 to 545 s each on 16 vCPUs (AMD EPYC, Intel Xeon).", "levels of the glass in our DFT code, once with HSE06 and twice with dielectric-dependent PBE0, 6 runs (129 atoms): 276 to 616 s each on 16 vCPUs (AMD EPYC, Intel Xeon).", "melt and quench of the insulator on the channel with PET-MAD, 10 runs (261 atoms): 634 to 2,648 s each on 16 vCPUs (AMD EPYC, Intel Xeon).", "r²SCAN relaxation of the stack in our DFT code, 10 runs (261 atoms): 239 to 465 s each on 16 vCPUs (AMD EPYC, Intel Xeon)."]}